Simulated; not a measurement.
{"formula": "Cu2FeSnS4", "space_group": "I-42m", "property": "electric field gradients and quadrupole couplings", "method": {"name": "r²SCAN", "program": "dft", "known_error": "In our tests on 74 crystals, none a known magnet or with a U, 83 quadrupole couplings lay typically 10% from the measured ones, but small ones can be far off, and in four salts with nearly degenerate d orbitals Fe's Mössbauer splittings were mostly 1.6 to 3 times too large."}, "notes": ["The gradients are for atoms at rest. Vzz is the tensor's principal value of largest size. A coupling is the size of eQVzz/h, for the isotope's tabulated quadrupole moment Q (Stone, IAEA, INDC(NDS)-0833, 2021).", "Spin–orbit coupling is left out, which can move the gradients at and beside Sn. In our tests it moved some heavy elements' by next to nothing, and Bi's in Bi₂Se₃ by over half.", "The gradients are those of the magnetic state, whose order, uneven filling of the orbitals or slight distortion can give a site a gradient or an asymmetry that the structure's symmetry forbids. Where it makes a site's atoms differ, the largest is given. An NQR line leaves out the hyperfine field of that order, which would split it.", "The remaining notes are on the crystal's structure and ground state.", "r²SCAN can choose the wrong magnetic order, or give one to a crystal that really has none."], "caution": "The crystal's structure or ground state is in some doubt; see the notes after the results.", "values": {"sites": {"Cu": {"Vzz_1e21_V_per_m2": -0.69, "asymmetry": 0.08, "Vzz_axis": "along c", "isotope": "63Cu", "quadrupole_coupling_size_MHz": 3.66, "highest_NQR_line_MHz": 1.83}, "Fe": {"Vzz_1e21_V_per_m2": -12.8, "asymmetry": 0.02}, "Sn": {"Vzz_1e21_V_per_m2": 1.19, "asymmetry": 0.11}, "S": {"Vzz_1e21_V_per_m2": 10.5, "asymmetry": 0.0, "isotope": "33S", "quadrupole_coupling_size_MHz": 17.6, "highest_NQR_line_MHz": 8.82}}}, "structure": {"cell": {"a": 5.447, "c": 10.626}, "sites": [["Cu", "4d", 0, 0.5, 0.25], ["Fe", "2a", 0, 0, 0], ["Sn", "2b", 0, 0, 0.5], ["S", "8i", 0.2391, 0.2391, 0.1321]], "relaxed_in": "r²SCAN", "starting_structure": "a measured one from the Crystallography Open Database"}, "ground_state": {"method": "r²SCAN", "program": "dft", "energy_above_hull_meV_per_atom": 21, "magnetic_order": "antiferromagnetic"}, "notes_on_the_results": {"notes": ["By Löwdin's projections, Cu's d orbitals hold 9.78 electrons, and dxy + dx²−y² − (dxz + dyz)/2 − dz² is −0.03, with z along the axis of Vzz. These counts move charge from anions to cations, so they compare only between sites with like neighbours, and to about 0.03 electron. A positive imbalance makes Vzz more positive, but uneven p orbitals, which aren't counted, often outweigh it.", "The remaining notes are on the crystal's structure and ground state.", "Without a U, the gap in r²SCAN of a compound with moments on an open d shell can be several times too narrow."]}, "run_times": {"this_property": ["r²SCAN single point with electric field gradients (16 atoms, 128 k-points, spin-polarised): 39 s on 16 vCPUs (Intel Xeon).", "r²SCAN single point (16 atoms, 128 k-points, spin-polarised): 17 s on 16 vCPUs (AMD EPYC).", "Together these used 15 vCPU-minutes."]}}